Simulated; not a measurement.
{"formula": "La2Te4O11", "space_group": "C2/c", "property": "Seebeck coefficient against doping and temperature", "of": {"carriers": "electrons"}, "method": {"name": "Boltzmann equation at a constant relaxation time, on r²SCAN's bands with spin–orbit coupling", "program": "The DFT code and BoltzTraP2 26.3.1", "known_error": "In our only tests with gaps over 1 eV in r²SCAN, on three oxides and TiCoSb, whose gaps reach 2.2 eV, it fell short of all 14 measured coefficients, typically by a third. Our checks add no k-points between the lines that a note describes, so a value can occasionally be off by several times what they show, above all where many bands cross near an edge, as in a supercell."}, "notes": ["Each mass is that of one parabolic band with as many electrons and the same conductivity or Seebeck coefficient.", "The values without an axis are for grains of all orientations side by side. In so low a symmetry the axes are the conductivity's principal ones, which are found anew at each doping and temperature.", "While one sign of carrier conducts, the coefficient depends on how the relaxation time changes with energy, and not on its length. The second set of values has scattering in proportion to the density of states, which in doped crystals missed measurements by more, nearly always falling short, and sometimes had the wrong sign.", "The highest power factor is sought among the dopings of 10¹⁷ to 10²¹ per cm³ that give the coefficient the carriers' own sign, and leave the Fermi level within 0.5 eV of the gap.", "Doping only moves the Fermi level in the static crystal's bands, which is crude at 10²¹ per cm³. Phonon drag and polarons are left out, and whether the crystal can be so doped or so heated isn't calculated.", "The remaining notes are on the crystal's structure and ground state.", "The gap in r²SCAN is typically 20 to 30% too narrow, by our tests."], "values": {"net_doping_per_cm3": [1e+18, 1e+19, 1e+20, 1e+21], "seebeck_coefficient_microvolt_per_K": {"300 K": [-651, -453, -256, -71], "600 K": [-721, -522, -325, -135], "900 K": [-762, -564, -366, -172]}, "seebeck_coefficient_with_scattering_by_density_of_states_microvolt_per_K": {"300 K": [-612, -414, -219, -40], "600 K": [-685, -487, -289, -100], "900 K": [-731, -532, -334, -142]}, "seebeck_coefficient_by_axis_microvolt_per_K": {"best conducting": {"300 K": [-637, -438, -240, null], "600 K": [-695, -496, -298, -104], "900 K": [-734, -536, -338, null]}, "second": {"300 K": [-702, -504, -309, -126], "600 K": [-770, -572, -373, -176], "900 K": [-798, -600, -401, null]}, "third": {"300 K": [-644, -446, -249, -62], "600 K": [-713, -514, -317, -128], "900 K": [-759, -561, -363, -171]}}, "conductivity_over_relaxation_time_1e18_per_ohm_m_s": {"300 K": [0.012, 0.12, 1.1, 7.7], "600 K": [0.0075, 0.075, 0.73, 5.9], "900 K": [0.0055, 0.055, 0.54, 4.6]}, "conductivity_over_relaxation_time_by_axis_1e18_per_ohm_m_s": {"best conducting": {"300 K": [0.021, 0.21, 2.0, 12], "600 K": [0.012, 0.12, 1.1, 8.0], "900 K": [0.0076, 0.076, 0.74, 5.9]}, "second": {"300 K": [0.0068, 0.069, 0.69, 7.5], "600 K": [0.0069, 0.069, 0.69, 6.8], "900 K": [0.0061, 0.061, 0.61, 5.8]}, "third": {"300 K": [0.0063, 0.063, 0.6, 3.9], "600 K": [0.0038, 0.038, 0.37, 2.9], "900 K": [0.0027, 0.027, 0.27, 2.3]}}, "fermi_level_above_the_conduction_band_bottom_eV": {"300 K": [-0.14, -0.08, -0.02, 0.07], "600 K": [-0.34, -0.22, -0.1, 0.05], "900 K": [-0.55, -0.38, -0.19, 0.0]}, "conductivity_mass_in_electron_masses": {"300 K": [2.4, 2.5, 2.5, 3.6], "600 K": [3.7, 3.8, 3.8, 4.8], "900 K": [5.1, 5.1, 5.2, 6.1]}, "seebeck_mass_in_electron_masses": {"300 K": [3.4, 3.4, 3.3, 2.4], "600 K": [2.9, 2.9, 2.9, 2.6], "900 K": [2.7, 2.7, 2.7, 2.5]}, "highest_power_factor_over_relaxation_time_1e10_W_per_m_K2_s": {"300 K": 8.4, "600 K": 12, "900 K": 14}, "doping_at_that_power_factor_per_cm3": {"300 K": 2e+20, "600 K": 5e+20, "900 K": 8e+20}, "seebeck_coefficient_at_that_power_factor_microvolt_per_K": {"300 K": -181, "600 K": -186, "900 K": -188}, "gap_of_these_bands_eV": 3.84}, "structure": {"cell": {"a": 12.864, "b": 5.318, "c": 16.556, "beta": 105.32}, "sites": [["La", "8f", 0.1184, 0.2453, 0.038], ["Te", "8f", 0.1177, 0.2278, 0.7019], ["Te", "8f", 0.1324, 0.2203, 0.3723], ["O", "4e", 0, 0.651, 0.25], ["O", "8f", 0.0261, 0.0968, 0.6026], ["O", "8f", 0.075, 0.3754, 0.4527], ["O", "8f", 0.1443, 0.4508, 0.1717], ["O", "8f", 0.2066, 0.0389, 0.9411], ["O", "8f", 0.2513, 0.4281, 0.3722]], "relaxed_in": "r²SCAN", "starting_structure": "a measured one from the Crystallography Open Database"}, "ground_state": {"method": "r²SCAN", "program": "dft", "energy_above_hull_meV_per_atom": 0, "magnetic_order": "none"}, "notes_on_the_results": {"notes": ["The bands have a gap of 3.84 eV, against a gap of 3.87 eV without spin–orbit coupling. r²SCAN puts empty f bands too low and filled ones too high, so these results would be unreliable if the narrow f bands of La lay near a band edge, which this calculation doesn't tell.", "The sums count the calculated bands' states within 1.2 eV of the band edges, with BoltzTraP2's limit on the Fermi function's argument (fd._FD_XMAX) set to 60. For the second set, our script finds the mean squared velocity at each energy in bins of 0.005 meV, on up to eight randomly shifted k-meshes.", "BoltzTraP2 interpolated the bands from 652 k-points that symmetry leaves distinct, and misses further points near the edges by about 1 meV. The crystal's lattice planes lie up to 16.0 Å apart, so each k-point near a band edge was put on a line of 16 across the zone, at right angles to those planes. As a check, the sums were repeated with lines of half as many, and with a Fourier series that is smoother from one line to the next, each time with other random shifts. That changes the given tables of Seebeck coefficients and conductivities by 5% or less, with a coefficient's size taken as at least 86 μV/K and at most 500. Any that it changes by over 5%, or doesn't give, is null, as is an axis's coefficient wherever its conductivity is. So is any mass or power factor that rests on one, or itself changes by over 10%, or whose best doping isn't settled."]}, "run_times": {"this_property": ["r²SCAN+SOC single point with band energies, 4 runs (34 atoms, 25 k-points): from 29 s (bands at 28 k-points) to 1.9 min (bands at 58 k-points) on 16 vCPUs, summing to 4.7 min.", "r²SCAN+SOC single point with band energies, 5 runs (34 atoms, 25 k-points): from 4.5 min to 8.3 min (both of those: bands at 109 k-points) on 16 vCPUs (Intel Xeon), summing to 33 min.", "BoltzTraP2, band interpolation and Boltzmann transport, 3 runs (34 atoms, 26 bands): from 20 s (332 irreducible k-points) to 41 s (652 irreducible k-points) on 4 vCPUs (AMD EPYC), summing to 95 s.", "Together these used 10 vCPU-hours."]}}